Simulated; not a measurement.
{"film": "amorphous InGaZnO₄ (cooled at 270 K/ps)", "defect": "one added H", "method": "Plane-wave PAW DFT in VASP 6.6.1, with the potentials In_d, Ga_d_GW, Zn, O and H, at 450 eV, in a periodic amorphous cell of about 72 metal atoms, made self-consistent at the one k-point (¼, ¼, ¼). Each run begins with a rough one in PBEsol, which in a charged cell gives a BRMIX warning, as it starts from neutral atoms. Every run is a single point at a structure that r²SCAN relaxed in our DFT code, in a cell that a learned potential had quenched. A defect's structure is a minimum from a search about one site. It needn't be the lowest there, nor its charge the stable one. The cell has one defect for about 100 O, and a uniform background cancels any charge. Its O are matched to the perfect film's by the least movement, which also names any vacant site, and a distance from the defect is from the nearest of that site and its H. r²SCAN and LAK are meta-GGAs, and HSE06 is a screened hybrid. A quadrupole coupling, as NMR sees it, is C_Q = eQV_zz/h, where V_zz is the largest principal value in size of the electric field gradient at the nucleus, with the atoms at rest and no spin. η is that tensor's asymmetry, from 0 to 1, and near 1 the sign of C_Q means little. Q is 2.85783 for ²H, −25.58 for ¹⁷O, 772 for ¹¹⁵In, 107 for ⁷¹Ga and 122 for ⁶⁷Zn, in mb (Pyykkö, Mol. Phys. 116, 1328, 2018), the last good to 8%. The cores are frozen, so their polarisation is left out. The atoms described are any H, any hydroxyl's O, the nearest metal to any H on metal and, where electrons are trapped, the nearby metal or pair of metals whose spheres gain most s electrons in r²SCAN. Beside an H, those must also match the metals that hold the electrons in our DFT code. If that leaves no O or no metal, the most changed one is added, which is that within 4 Å whose 1s level the defect moves most, up or down. In, Ga and Zn count as bonded to O within 2.65, 2.35 and 2.5 Å, and to H within 2.45, 2.2 and 2.25, and H to O within 1.3.", "film's_making": "The film is modelled by 8 cubic, periodic and stoichiometric cells of 168 atoms, with no surface and no hydrogen of their own. A learned potential cooled each from a melt, at 270 K/ps from 1,900 to 700 K, at no pressure. r²SCAN relaxed the cells to zero pressure, though a cube keeps a shear stress of about 1 GPa, and aged them: it put a vacancy (neutral, and +2) or a proton at each O, or a hydride beside each metal atom, relaxed, undid that and relaxed again, and kept any form that was over 0.04 eV lower with no O–O or metal–metal bond. A wider search can still find lower ones. A sputtered or ALD film isn't made so, and its structure may differ.", "known_errors": "Against PySCF's r²SCAN with all electrons in 11 small molecules, the gradients at In, Ga and Zn were on average 10 to 12% too small with the usual potentials, and 2 to 4% with semicore ones, which free the next s and p shells. With either they were about 4% too small at O, and 3% too large at H. In four cells of amorphous InGaZnO₄, semicore potentials raised In's by 10%, Ga's by 9% and Zn's by 4%. No value here is corrected for that. In five defects' cells with the usual potentials, a cutoff of 600 eV or four k-points moved an element's in r²SCAN by under 1% on average. No larger cell was tried, and no second code has repeated a film.", "lab_check": "Against seven measured couplings of Zn, Ga and O in crystalline oxides and hydroxides, r²SCAN's median miss was 20%, which misses our bar of 15%, LAK's 20% and HSE06's 18%. r²SCAN's were 20 to 26% too small at three Ga, 43% at the one Zn, and up to 17% too large at three O. With semicore potentials, which we tried afterwards, its median miss was 18%. We found none at In or H, or in a film.", "series": "Quadrupole couplings: added H atoms in amorphous InGaZnO₄ (cooled at 270 K/ps)", "cell": {"name": "cell 4, site 136", "atoms_with_no_defect": "In24 Ga24 Zn24 O96", "side_Å": 12.87, "film's_density_g/cm³": 5.75}, "charge": "+1", "hydrogen_is": "a hydroxyl", "atoms_within_4_Å_of_the_defect_or_described_below,_by_their_numbers_in_this_cell,_xyz_in_Å": "H 168: 0.00 0.00 0.00; O 142: 0.05 0.68 -0.68; Ga 28: 1.66 1.55 -0.97; O 131: 0.26 -2.31 0.89; O 128: -2.54 0.40 0.41; In 20: -1.90 1.66 -1.01; Zn 50: -1.32 -1.89 1.87; In 8: -0.02 -3.03 -1.17; O 77: 0.46 -1.78 -2.68; O 146: 2.67 1.88 0.53; O 110: -0.73 1.99 2.59; O 155: -2.38 -1.33 -2.01; O 136: 2.74 0.50 -2.09; Ga 43: -3.41 -1.08 -0.43; O 116: -1.41 -0.58 3.31; In 3: -0.98 -0.56 -3.50; O 130: 1.03 2.88 -2.05; O 164: 3.43 -0.96 0.99; Zn 66: 2.62 -2.60 0.30; In 14: -2.64 0.96 2.43; Zn 63: 2.28 -1.37 -2.73; O 111: -1.72 1.39 -3.11; O 125: -3.12 -2.00 1.25; O 117: -1.61 3.56 -0.18", "about_this_form": ["The perfect film here is a lower form of the cell, to which the search for this defect led."], "nuclei": [{"nucleus": "²H of atom 168", "is": "a hydroxyl's H", "neighbours_(and_how_many_O_each_metal_has)": "nearest O at 0.967 and 2.49 Å; its O has Ga at 1.85 Å (4 O), In at 2.21 Å (5 O)", "C_Q_MHz": {"r²SCAN": 0.295, "LAK": 0.295, "HSE06": 0.296}, "η": {"r²SCAN": 0.07, "LAK": 0.07, "HSE06": 0.07}}, {"nucleus": "¹⁷O of atom 142", "is": "a hydroxyl's O", "neighbours_(and_how_many_O_each_metal_has)": "Ga at 1.85 Å (4 O), In at 2.21 Å (5 O); H at 0.967 Å", "from_the_defect_Å": 0.97, "in_the_perfect_film": "Ga at 1.82 Å (4 O), In at 2.10 Å (5 O), In at 2.45 Å (6 O)", "moved_from_there_Å": 0.63, "in_the_perfect_film_in_r²SCAN": {"C_Q_MHz": 3.95, "η": 0.38}, "C_Q_MHz": {"r²SCAN": 7.03, "LAK": -7.04, "HSE06": 7.21}, "η": {"r²SCAN": 0.97, "LAK": 0.93, "HSE06": 0.94}}, {"nucleus": "⁷¹Ga of atom 28", "is": "the most changed metal within 4 Å", "neighbours": "O at 1.83, 1.84, 1.85 and 1.87 Å; nearest metal Zn at 3.01 Å", "from_the_defect_Å": 2.47, "in_the_perfect_film": "O at 1.82, 1.83, 1.87 and 1.90 Å; nearest metal Zn at 3.05 Å", "moved_from_there_Å": 0.34, "in_the_perfect_film_in_r²SCAN": {"C_Q_MHz": -14.3, "η": 0.86}, "C_Q_MHz": {"r²SCAN": -11.8, "LAK": -12.0, "HSE06": -12.4}, "η": {"r²SCAN": 0.47, "LAK": 0.44, "HSE06": 0.44}}], "other_atoms_within_4_Å": {"columns": "the atom (and its neighbours), its distance from the defect in Å, C_Q in MHz in the perfect film in r²SCAN, the same here in r²SCAN, LAK and HSE06, and η here in r²SCAN", "rows": ["O 131 (InZn3, was InZn2) 2.49 4.08 3.41 3.19 3.51 0.22", "O 128 (In2Ga) 2.60 5.71 5.21 4.80 5.46 0.41", "In 20 (5 O) 2.72 257 -220 -218 -233 0.69", "Zn 50 (3 O) 2.97 49.9 47.6 48.5 48.0 0.30", "In 8 (5 O) 3.24 266 304 301 321 0.48", "O 77 (In2Zn) 3.25 4.42 5.61 5.13 5.87 0.41", "O 146 (InGa2Zn, was InGaZn) 3.31 -5.15 -4.39 -4.18 -4.57 0.87", "O 110 (In3, was In3Zn) 3.34 2.34 3.25 3.00 3.38 0.63", "O 155 (In2Ga, was In3Ga) 3.39 -4.02 -4.65 -4.41 -4.86 0.92", "O 136 (InGaZn2) 3.48 -3.19 -3.34 -3.19 -3.48 0.97", "Ga 43 (5 O) 3.61 9.1 7.4 7.5 7.7 0.97", "O 116 (In2Zn2) 3.65 1.66 1.84 1.70 1.91 0.98", "In 3 (5 O, was 6 O) 3.68 -258 191 190 200 0.92", "O 130 (Ga2Zn) 3.69 4.44 4.59 4.32 4.74 0.36", "O 164 (In2Zn2) 3.70 2.17 -1.68 -1.39 -1.81 0.61", "Zn 66 (5 O, was 4 O) 3.71 21.9 23.5 24.0 24.0 0.73", "In 14 (5 O) 3.71 -107 -169 -167 -178 0.84", "Zn 63 (4 O) 3.81 -24.4 -23.2 -23.5 -24.1 0.86", "O 111 (In2Zn2) 3.82 1.15 -1.27 -1.29 -1.30 0.70", "O 125 (InGaZn) 3.91 4.35 4.51 4.26 4.69 0.10", "O 117 (InGa2) 3.91 4.99 4.89 4.50 5.16 0.54"]}, "run_times": ["r²SCAN ground state, with core levels and field gradients, in VASP, 2 runs (168 to 169 atoms): 625 to 657 s each on 16 vCPUs (AMD EPYC, Intel Xeon).", "LAK ground state, with core levels and field gradients, in VASP (169 atoms): 890 s on 16 vCPUs (Intel Xeon).", "HSE06 ground state, with core levels and field gradients, in VASP (169 atoms): 3,863 s on 16 vCPUs (Intel Xeon)."]}